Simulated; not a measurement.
{"formula": "GeSe2", "space_group": "I-42d", "property": "band gap", "method": {"name": "HSE06, without phonons or spin–orbit coupling, but for the values that name the coupling", "program": "dft", "known_error": "In our tests on 150 semiconductors to which it gave 1 to 4 eV, HSE06 missed the measured gap by 0.3 eV on average, and was up to about 1 eV too narrow in ionic ones."}, "notes": ["HSE06's band edges were sought on its k-mesh, at points where the ground state's bands lie at or near their edges, and where its own levels pointed to a narrower gap. So a place that symmetry doesn't fix is usually taken from those bands, and is only rough.", "In our tests on 16 gaps under 4 eV, HSE06 with the coupling was 0.2 eV narrower than measured on average, and it can be 1 eV narrower in an ionic crystal.", "Coordinates of k are in the reciprocal axes of the conventional cell."], "structure": {"cell": {"a": 5.798, "c": 9.629}, "sites": [["Ge", "4a", 0, 0, 0], ["Se", "8d", 0.2474, 0.25, 0.125]], "relaxed_in": "r²SCAN+rVV10", "starting_structure": "a calculated one from the Materials Project"}, "values": {"band_gap_eV": 2.37, "gap_type": "indirect", "valence_top_at": "Γ", "conduction_bottom_at": "near k = (0, 0, 0.97)", "least_direct_gap_eV": 2.71, "least_direct_gap_at": "Γ", "band_gap_with_spin_orbit_eV": 2.3}, "measured": ["Measured on GeSe2 (P21/c): band gap 2.5 eV (crystalline).", "Measured on GeSe2 (P21/c): band gap 2.74 eV (at an unstated temperature).", "Measured on GeSe2 (amorphous, glass): optical gap 2.24 eV (approximate).", "Measured on GeSe2 (amorphous): optical gap 2.2 eV (optical absorption).", "Measured on GeSe2 (amorphous): optical gap 2.18 eV (298 K, Tauc gap)."], "ground_state": {"method": "r²SCAN+rVV10", "program": "dft", "energy_above_hull_meV_per_atom": 0, "band_gap_eV": 1.8, "magnetic_order": "none"}, "notes_on_the_results": {"notes": ["The gap with spin–orbit coupling is HSE06's, less the 0.07 eV that the coupling takes from the gap in r²SCAN on this structure."]}, "run_times": {"this_property": ["HSE06 single point with band energies (6 atoms, 75 k-points, bands at 7 k-points): 38 s on 16 vCPUs (AMD EPYC).", "r²SCAN single point, 2 runs (6 atoms): 6 s (75 k-points) and 13 s (245 k-points) on 4 vCPUs (AMD EPYC).", "r²SCAN single point with band energies, 2 runs (6 atoms, 75 k-points): 10 s (bands at 29 k-points) and 15 s (bands at 60 k-points) on 4 vCPUs (AMD EPYC).", "r²SCAN+SOC single point with band energies (6 atoms, 75 k-points, with a search for the band edges): 39 s on 16 vCPUs (AMD EPYC).", "Together these used 23 vCPU-minutes.", "Of these, the runs added for a study of the band edges with spin–orbit coupling used 13 vCPU-minutes."]}}